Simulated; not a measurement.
{"formula": "CsRb3Hg2Sn2", "space_group": "Pm", "property": "Bader charges", "method": {"name": "r²SCAN, with Bader's analysis of the density", "program": "our DFT code", "known_error": "In our tests on over 100 crystals, our DFT code's and VASP's mean charges of an element differed by 0.01 e in the median, and by about 0.3 e at most, in perchlorates, where our DFT code's match a calculation with all the electrons."}, "notes": ["A Bader charge is not an oxidation state: in a salt it's usually smaller, and in an alloy it also counts how the atoms share the space.", "Our own script averages the atoms' charges, and gives any maximum of the density on a bond between two like atoms of a non-metal or metalloid to those atoms.", "The values leave out spin–orbit coupling."], "caution": "The crystal's structure or ground state is in some doubt; see the notes after the results.", "structure": {"cell": {"a": 7.036, "b": 7.041, "c": 7.306, "beta": 107.72}, "sites": [["Cs", "1a", 0, 0, 0], ["Rb", "1a", 0.3378, 0, 0.6681], ["Rb", "1b", 0.0404, 0.5, 0.3385], ["Rb", "1b", 0.6965, 0.5, 0.6669], ["Hg", "2c", 0.5247, 0.2505, 0.1657], ["Sn", "1a", 0.7596, 0, 0.4322], ["Sn", "1b", 0.2737, 0.5, 0.9103]], "relaxed_in": "r²SCAN", "starting_structure": "a calculated one from the Open Quantum Materials Database"}, "values": {"mean_charges_e": {"Cs": 0.67, "Rb": 0.72, "Hg": -0.6, "Sn": -0.81}, "mean_basin_volumes_Å3": {"Cs": 44.2, "Rb": 34.9, "Hg": 43.0, "Sn": 55.0}}, "ground_state": {"method": "r²SCAN", "program": "our DFT code", "energy_above_hull_meV_per_atom": 2, "magnetic_order": "none"}, "notes_on_the_results": {"notes": ["The remaining notes are on the crystal's structure and ground state.", "In r²SCAN, a gap as narrow as this crystal's is often half the real one, or less."]}, "run_times": {"this_property": ["Our DFT code, r²SCAN single point with Bader charges (8 atoms, 120 k-points): 65 s on 4 vCPUs (Intel Xeon)."]}}